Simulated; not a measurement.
{"formula": "Y2PtCu", "space_group": "P2_1/m", "property": "orbital make-up of the electronic states", "method": {"name": "r²SCAN, with Löwdin's projections of the states", "program": "our DFT code", "known_error": "In our tests on 61 crystals, our DFT code and VASP agreed within 0.05 eV on a centre and 1 point on a share nine times in ten, but another choice of orbitals often changes a share by 10 to 60% of itself, and typically moves a centre by 0.1 eV, or by 0.3 for an early metal's d and 0.7 for a metal's p."}, "notes": ["Our DFT code projects the states on free atoms' orbitals, made orthogonal by Löwdin's method, and our own script averages over energy, so counts and shares are approximate.", "A shell's centre is the mean energy of the middle 80% of its filled states, over all its element's atoms, and its marks are the means around their 10% and 90% points. Its count includes its share of the bonds, so a formally empty shell has one too.", "Energies are from the Fermi level, and states are counted down to −12 eV, or −17 for Y 4d. A shell may have gaps between its marks, so its centre is a mean and needn't be a level. Weight in a distant band can pull a mark far out, and the centre too.", "Densities of states are of both spins, and are converged to about 5%, except beside narrow peaks and in dips. Those at the Fermi level are averaged over about 0.1 eV, so beside a steep edge they take in its tail.", "The rest of the states lies in shells that aren't named, such as most elements' outer s, or in no orbital, as between the atoms. Most metals' empty p shells aren't projected on, so their neighbours' counts and shares take in part of that weight.", "The d shell of Y is wide enough to take in part of the neighbours' states, so its weight in the filled states and at the Fermi level can be too high.", "These states are calculated without spin–orbit coupling, which would split Pt 5d."], "values": {"filled_shells": {"Y 4d": {"electrons_per_atom": 2.1, "centre_eV": -2.32, "lower_mark_eV": -4.7, "upper_mark_eV": -0.3}, "Pt 5d": {"electrons_per_atom": 9.0, "centre_eV": -3.68, "lower_mark_eV": -4.4, "upper_mark_eV": -2.5}, "Cu 3d": {"electrons_per_atom": 9.7, "centre_eV": -3.21, "lower_mark_eV": -4.1, "upper_mark_eV": -2.6}}, "states_at_the_fermi_level_per_eV_per_atom": 0.58, "mean_states_per_eV_per_atom_in_ranges_from_the_fermi_level": {"−1.5 to 0 eV": 0.48, "−0.3 to 0 eV": 0.61, "0 to 0.3 eV": 0.66, "0 to 1.5 eV": 0.81}, "shares_at_the_fermi_level_percent": {"Y 4d": 68, "Pt 5d": 5, "Cu 3d": 2, "the rest": 25}, "states_at_the_fermi_level_per_eV_per_atom_of_its_element": {"Y 4d": 0.79, "Pt 5d": 0.11, "Cu 3d": 0.055}}, "structure": {"cell": {"a": 5.528, "b": 4.446, "c": 7.583, "beta": 110.22}, "sites": [["Y", "2e", 0.2211, 0.25, 0.4341], ["Y", "2e", 0.2244, 0.25, 0.9276], ["Pt", "2e", 0.6528, 0.25, 0.2866], ["Cu", "2e", 0.6554, 0.25, 0.7904]], "relaxed_in": "r²SCAN", "starting_structure": "a calculated one from the Open Quantum Materials Database"}, "ground_state": {"method": "r²SCAN", "program": "our DFT code", "energy_above_hull_meV_per_atom": 0, "magnetic_order": "none"}, "notes_on_the_results": {"notes": ["Within 1.5 eV of the Fermi level the density of states, per eV and atom and averaged over about 0.1 eV, is highest (1.08) at +0.70 eV. Within 1.5 eV of the Fermi level it is lowest (0.22) at the lower end of that range."]}, "run_times": {"this_property": ["Our DFT code, r²SCAN single point with density of states (8 atoms, 280 k-points, 1,755-point k-mesh for the density of states): 30 s on 16 vCPUs (AMD EPYC)."]}}